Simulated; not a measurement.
{"formula": "Ru2SnP", "space_group": "Pmmn", "property": "Mössbauer parameters", "of": {"nucleus": "119Sn"}, "method": {"name": "r²SCAN", "program": "dft", "known_error": "In our tests its isomer shifts missed 27 measured ones by 0.12 mm/s on average, and its splittings were typically a quarter off, and too large for tin(II)."}, "notes": ["The parameters are for atoms at rest. Velocities are for the γ ray of 23.87 keV. The splitting has the sign of eQVzz, for the excited level's tabulated quadrupole moment Q of −132 mb (Stone, IAEA, INDC(NDS)-0833, 2021).", "The isomer shift is against CaSnO₃ or SnO₂, from the density at the nucleus by a straight line that is fitted to the measured shifts of 27 sites. How well it ranks similar crystals hasn't been tested.", "Spin–orbit coupling is left out, which can move the gradients at and beside Sn. In our tests it moved some heavy elements' by next to nothing, and Bi's in Bi₂Se₃ by over half."], "values": {"sites": {"Sn": {"isomer_shift_mm_per_s": 1.77, "quadrupole_splitting_mm_per_s": 1.38, "Vzz_1e21_V_per_m2": -16.7, "asymmetry": 0.12, "Vzz_axis": "along c"}}}, "structure": {"origin_choice": 2, "cell": {"a": 3.464, "b": 5.766, "c": 6.461}, "sites": [["Ru", "4e", 0.25, 0.0067, 0.1873], ["Sn", "2a", 0.25, 0.25, 0.5596], ["P", "2b", 0.25, 0.75, 0.9076]], "relaxed_in": "r²SCAN", "starting_structure": "a guess, made by putting other elements into another crystal's structure, and relaxing or resizing it with learned potentials"}, "ground_state": {"method": "r²SCAN", "program": "dft", "energy_above_hull_meV_per_atom": 0, "magnetic_order": "none"}, "notes_on_the_results": {"notes": ["By Löwdin's projections, Sn's valence shell holds 1.40 s and 2.57 p electrons, of which the p orbital along the axis of Vzz holds 0.98 electrons, and the two across it 0.80 each on average. These counts move charge from anions to cations, so they compare only between sites with like neighbours, and to about 0.03 electron. In our tests an imbalance of under 0.2 electron followed the gradient poorly. In a few test crystals an s electron was worth about +3.6 mm/s of shift, and a p electron −0.4."]}, "run_times": {"this_property": ["r²SCAN single point with electric field gradients, 2 runs (8 atoms): 13 s (1,440 k-points) and 22 s (3,060 k-points) on 16 vCPUs (AMD EPYC).", "r²SCAN single point (8 atoms, 720 k-points): 19 s on 4 vCPUs (AMD EPYC).", "Together these used 11 vCPU-minutes."]}}